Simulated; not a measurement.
{"formula": "ScNiSn2", "space_group": "Cmcm", "property": "optical response and colour of a metal", "method": {"name": "r²SCAN", "program": "dft", "known_error": "In our tests on 21 metals, its reflectance near 633 nm missed the measured one by 4 percentage points in the median, but by 19 to 28 in copper, TiN and AuAl₂, and in an earlier test by 38 in VN."}, "notes": ["The spectrum is that of independent particles, without local fields or spin–orbit coupling. The free electrons' damping isn't calculated, but taken as 0.1 eV. The transitions between bands are smeared by 0.1 eV, and their lifetimes, which would smooth peaks and dips, are left out.", "A reflectance is a flat surface's at normal incidence, and the colour is that of its mirror reflection in daylight. They and ε are means over polarisations. The film is free-standing and has that mean ε, and the sunlight is AM1.5G. The sphere is far smaller than the wavelength, and a value for a range is a mean over photon energy.", "The lowest plasmon is taken as the first energy at which ε₁ rises through zero with an ε₂ under 2, or under 5 if that zero is sharp. The strongest peak of energy loss can lie far higher. Over 8 eV ε₁ often grazes zero, so the plasmon can be many eV wide, and another zero could have counted. Its energy hasn't been tested against measurement.", "The remaining notes are on the crystal's structure and ground state.", "r²SCAN puts grey tin, the reference for Sn, about 0.1 eV per atom too far below white tin, the metal (against the real difference in Mehl et al., arXiv:2010.07168). So a metal's formation energy can be about 0.1 eV too high for each Sn atom, as our fit to measured intermetallics also finds, with a wide scatter. That changes its energy above the hull only where elemental Sn is a competing phase."], "structure": {"cell": {"a": 4.131, "b": 10.841, "c": 6.965}, "sites": [["Sc", "4c", 0, 0.0674, 0.25], ["Ni", "4c", 0, 0.8079, 0.25], ["Sn", "8f", 0, 0.3617, 0.0364]], "relaxed_in": "r²SCAN", "starting_structure": "a calculated one from the Alexandria database"}, "values": {"unscreened_plasma_energy_of_free_electrons_eV": 3.79, "least_unscreened_plasma_energy_over_polarisations_eV": 3.36, "polarisation_of_plasmon_and_onset": "along b", "lowest_plasmon_eV": 14.18, "interband_onset_eV": null, "reflectance_percent": {"450 nm": 54, "550 nm": 52, "633 nm": 52, "650 nm": 53}, "permittivity_at_633_nm": {"ε1": 4.4, "ε2": 21}, "interband_ε2": {"0.5 eV": 38, "0.75 eV": 33, "1 eV": 30, "1.25 eV": 27, "1.5 eV": 25, "2 eV": 20, "3 eV": 18, "5 eV": 12}, "colour_CIELAB": {"L*": 77, "a*": 0, "b*": -2, "C*": 2}, "sunlight_absorbed_by_an_opaque_piece_percent": 45, "daylight_through_a_10_nm_film_percent": 21, "width_of_hyperbolic_range_eV": 0.0, "absorption_of_a_small_sphere_in_water_um2_per_um3": {"400 to 700 nm": 12, "700 to 1350 nm": 4.7}, "mean_interband_ε2_from_800_to_2500_nm": 30}, "ground_state": {"method": "r²SCAN", "program": "dft", "energy_above_hull_meV_per_atom": 82, "magnetic_order": "none"}, "notes_on_the_results": {"notes": ["The free electrons' plasma energy is 3.79 eV (3.4 along a, 4.0 along b and 4.0 along c). The plasmon is given for light polarised along b, where the crystal conducts best. That polarisation's ε₁ first rises through zero at 1.15 eV, but with an ε₂ of 31 that is too damped to count as a plasmon. The lowest zero that is sharp, or has little loss, is the plasmon at 14.18 eV.", "For light polarised along b, the ε₂ of the transitions between bands is already over 1 at 0.3 eV, the lowest energy that is looked at, so no onset is given. A clear window, in which it stays under 1 just above the plasmon, is looked for only where the plasmon lies under 5 eV.", "The absorption of a small sphere of it in water has no strong, clear peak between 0.5 and 5 eV, but rises to 45 μm² per μm³ by 5 eV. The sphere's plasmon needs ε₁ near −3.5 and a small ε₂.", "From 2.67 eV to 4.51 eV, ε₁ is negative for one polarisation and positive for another, and that is the widest of several such stretches. But to count as hyperbolic it has to be larger in size than ε₂ in both, and no such range is 0.05 eV wide. Within that stretch it comes nearest at 4.36 eV, where ε is 2.4 + 14i along a, −4.7 + 13i along b and −3.7 + 13i along c."]}, "run_times": {"this_property": ["r²SCAN single point with independent-particle optics (8 atoms, 384 k-points, 124 bands, k·p interpolation between the k-points): 3.2 min on 4 vCPUs (Intel Xeon)."]}}